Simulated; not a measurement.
{"formula": "V2Ni8B", "space_group": "Immm", "property": "magnetocrystalline anisotropy and orbital moments", "method": {"name": "r²SCAN with spin–orbit coupling, in the projected form, by second variation, summed by tetrahedra", "program": "dft", "known_error": "On 20 ferromagnetic metals in our tests, given their measured structures and orders, it had the measured easy direction for 16 and the anisotropy constant within a factor of two for 10, but another order can reverse its sign. r²SCAN has no unique form for spins that can tilt. On 60 random magnets with small cells, in the DFT code but with smearing, older PAW data and coarser k-meshes, the spin–orbit part in its multicollinear form, which we trust less, differed from the projected form's by a median of 21%, and had the other sign for 6. In the projected form, second variation came within 10% of self-consistent runs for 56 of the 58 of those that had both."}, "notes": ["The anisotropy is for 0 K, and includes the dipolar energy. We haven't tested the orbital moments against measurements.", "An element's sites are numbered as they come in the structure."], "caution": "The crystal's structure or ground state is in some doubt; see the notes after the results.", "values": {"anisotropy_constant_MJ_per_m3": 0.0074, "anisotropy_energy_meV_per_magnetic_atom": 0.0027, "easy_axis": "c", "hard_axis": "b", "direction_is_clear_of_the_k_point_error": true, "orbital_moments_μB": {"spins along c": {"Ni1": 0.002, "Ni2": 0.004}, "spins along a": {"Ni1": 0.001, "Ni2": 0.004}}}, "structure": {"cell": {"a": 4.018, "b": 4.951, "c": 11.624}, "sites": [["V", "4i", 0, 0, 0.1901], ["Ni", "4g", 0, 0.2523, 0], ["Ni", "4j", 0.5, 0, 0.3116], ["Ni", "8l", 0, 0.2553, 0.3746], ["B", "2c", 0.5, 0.5, 0]], "relaxed_in": "r²SCAN", "starting_structure": "a calculated one from the Alexandria database"}, "ground_state": {"method": "r²SCAN", "program": "dft", "energy_above_hull_meV_per_atom": 74, "magnetic_order": "ferromagnetic", "kind_of_order_is_decided_in_this_method": false}, "notes_on_the_results": {"notes": ["Spin–orbit coupling is added to the collinear state by second variation. In r²SCAN the spin moments within atomic spheres are V 0.20, Ni2 −0.05 μB.", "The easiest direction is c. Spins along a cost 0.0027 meV per magnetic atom more, and along b, the hardest, 0.0043. The barrier between the first two is K = 0.0074 MJ/m³, to within about 0.0014 from the k-points and how they are summed.", "In meV per magnetic atom, the energy along a less that along c is made of +0.0038 from spin–orbit coupling in second variation with smearing, −0.0010 from removing the smearing and −0.0001 from the dipolar fields between the atoms (without a sample's shape). Half the change in each element's spin–orbit energy is V +0.0008, Ni +0.0030, B +0.0000. That splits what two elements cause together equally between them, and would add up to the first part if second order were exact.", "Orbital moments are means over a site's atoms, projected on orthogonalised (Löwdin) atomic orbitals, in second variation, and positive where parallel to the atom's spin.", "The dipolar part is summed over the spin density of the run without spin–orbit coupling. It leaves out each atom's field on itself, taking an atom to be all the points that lie nearest to it.", "In its projected form, r²SCAN sees the spin density only along the direction that is being tested, so a tilt of the spins away from that direction has no exchange field.", "The finest k-mesh has 3,072 points. The directions' energies are summed on it by tetrahedra, which have no smearing but converge more slowly with the k-mesh. The density, the spin and orbital moments and the elements' shares have a Gaussian smearing of 0.1 eV. The PAW data and the cutoff, of 528 eV, are the defaults of the DFT code.", "The remaining notes are on the crystal's structure and ground state.", "The magnetic order is undecided, since the lowest states are too close to rank with confidence. DFT often gives a metal weak moments that the real one lacks, so this one's may not be real."]}, "run_times": {"this_property": ["r²SCAN single point (11 atoms, 384 k-points, spin-polarised): 40 s on 4 vCPUs (Intel Xeon).", "NumPy and SciPy, dipolar sum over the spin density: 8 s on 4 vCPUs (Intel Xeon).", "r²SCAN single point with force-theorem magnetic anisotropy, continued from the converged state, 2 runs (11 atoms, 384 k-points, spin-polarised): 86 s and 6.6 min (3,072-point k-mesh for the non-self-consistent bands) on 4 vCPUs (Intel Xeon).", "Together these used 35 vCPU-minutes."]}}